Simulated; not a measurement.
{"formula": "Mn2Ti3Sn(PO4)6", "space_group": "R3", "property": "Bader charges", "method": {"name": "r²SCAN+U (U = 1.7 eV on Mn and 1.4 eV on Ti), with Bader's analysis of the density", "program": "our DFT code", "known_error": "In our tests on over 100 crystals, our DFT code's and VASP's mean charges of an element differed by 0.01 e in the median, and by about 0.3 e at most, in perchlorates, where our DFT code's match a calculation with all the electrons."}, "notes": ["Sites are numbered by element in the order of the structure's list, and are given only where an element's atoms differ by 0.05 e or more.", "A Bader charge is not an oxidation state: in a salt it's usually smaller, and in an alloy it also counts how the atoms share the space.", "Our own script averages the atoms' charges, and gives any maximum of the density on a bond between two like atoms of a non-metal or metalloid to those atoms.", "The values leave out spin–orbit coupling.", "The remaining notes are on the crystal's structure and ground state.", "In our tests on oxides, the gap in r²SCAN with a U missed measured ones by 0.5 eV on average, and was about as often too wide as too narrow.", "r²SCAN+U can choose the wrong magnetic order, or give one to a crystal that really has none."], "caution": "The crystal's structure or ground state is in some doubt; see the notes after the results.", "structure": {"cell": {"a": 8.671, "c": 21}, "sites": [["Mn", "3a", 0, 0, 0.0014], ["Mn", "3a", 0, 0, 0.4975], ["Ti", "3a", 0, 0, 0.139], ["Ti", "3a", 0, 0, 0.3495], ["Ti", "3a", 0, 0, 0.6389], ["Sn", "3a", 0, 0, 0.8517], ["P", "9b", -0.0023, 0.7064, 0.2446], ["P", "9b", 0.0403, 0.3675, 0.4111], ["O", "9b", 0.0009, 0.8123, 0.3039], ["O", "9b", 0.0149, 0.1776, 0.4154], ["O", "9b", 0.0238, 0.8381, 0.9199], ["O", "9b", 0.1381, 0.4578, 0.4731], ["O", "9b", 0.1414, 0.4651, 0.3523], ["O", "9b", 0.1411, 0.6789, 0.8511], ["O", "9b", 0.1615, 0.4787, 0.7408], ["O", "9b", 0.1618, 0.6837, 0.2401]], "relaxed_in": "r²SCAN+U (U = 1.7 eV on Mn and 1.4 eV on Ti)", "starting_structure": "a calculated one from the Materials Project"}, "values": {"mean_charges_e": {"Mn": 1.62, "Ti": 2.28, "Sn": 2.75, "P": 3.91, "O": -1.51}, "charges_of_unlike_sites_e": {"Ti1": 2.19, "Ti2": 2.48, "Ti3": 2.18, "O1": -1.45, "O2": -1.5, "O3": -1.51, "O4": -1.51, "O5": -1.53, "O6": -1.52, "O7": -1.54, "O8": -1.54}, "mean_basin_volumes_Å3": {"Mn": 11.8, "Ti": 7.6, "Sn": 9.7, "P": 2.8, "O": 15.7}}, "ground_state": {"method": "r²SCAN+U", "program": "our DFT code", "energy_above_hull_meV_per_atom": 18, "magnetic_order": "ferrimagnetic", "kind_of_order_is_decided_in_this_method": false}, "notes_on_the_results": {"notes": ["The remaining notes are on the crystal's structure and ground state.", "The magnetic order is undecided, since the lowest states are too close to rank with confidence."]}, "run_times": {"this_property": ["Our DFT code, r²SCAN+U single point with Bader charges (36 atoms, 128 k-points, spin-polarised): 91 s on 16 vCPUs (AMD EPYC)."]}}